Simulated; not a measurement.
{"formula": "InSb(P2O7)2", "space_group": "Pna2_1", "property": "Bader charges", "method": {"name": "r²SCAN, with Bader's analysis of the density", "program": "our DFT code", "known_error": "In our tests on over 100 crystals, our DFT code's and VASP's mean charges of an element differed by 0.01 e in the median, and by about 0.3 e at most, in perchlorates, where our DFT code's match a calculation with all the electrons."}, "notes": ["Sites are numbered by element in the order of the structure's list, and are given only where an element's atoms differ by 0.05 e or more.", "A Bader charge is not an oxidation state: in a salt it's usually smaller, and in an alloy it also counts how the atoms share the space.", "Our own script averages the atoms' charges, and gives any maximum of the density on a bond between two like atoms of a non-metal or metalloid to those atoms.", "The values leave out spin–orbit coupling.", "The remaining notes are on the crystal's structure and ground state.", "The gap in r²SCAN is typically 20 to 30% too narrow, by our tests."], "values": {"mean_charges_e": {"In": 2.2, "Sb": 3.29, "P": 3.91, "O": -1.51}, "charges_of_unlike_sites_e": {"O1": -1.45, "O2": -1.61, "O3": -1.52, "O4": -1.46, "O5": -1.61, "O6": -1.52, "O7": -1.48, "O8": -1.51, "O9": -1.47, "O10": -1.52, "O11": -1.47, "O12": -1.52, "O13": -1.48, "O14": -1.51}, "mean_basin_volumes_Å3": {"In": 11.3, "Sb": 8.5, "P": 2.8, "O": 16.1}}, "structure": {"cell": {"a": 7.955, "b": 16.154, "c": 7.999}, "sites": [["In", "4a", 0.0167, 0.1261, -0.0008], ["Sb", "4a", 0.0191, 0.3773, 0.5012], ["P", "4a", 0.0885, 0.5672, 0.6245], ["P", "4a", 0.0962, 0.8136, 0.897], ["P", "4a", 0.1064, 0.3294, 0.8858], ["P", "4a", 0.1252, 0.0753, 0.5965], ["O", "4a", 0.0053, 0.3216, 0.7183], ["O", "4a", 0.0206, 0.4101, 0.9675], ["O", "4a", 0.0194, 0.0042, 0.5418], ["O", "4a", 0.0346, 0.4244, 0.2741], ["O", "4a", 0.0547, 0.1586, 0.5108], ["O", "4a", 0.068, 0.2559, 0.9926], ["O", "4a", 0.0742, 0.7194, 0.8857], ["O", "4a", 0.1006, 0.855, 0.7317], ["O", "4a", 0.1279, 0.4746, 0.5991], ["O", "4a", 0.1428, 0.094, 0.7788], ["O", "4a", 0.1972, 0.567, 0.0174], ["O", "4a", 0.2126, 0.8519, 0.3611], ["O", "4a", 0.2433, 0.3297, 0.496], ["O", "4a", 0.2461, 0.6163, 0.637]], "relaxed_in": "r²SCAN", "starting_structure": "a calculated one from the Materials Project"}, "ground_state": {"method": "r²SCAN", "program": "our DFT code", "energy_above_hull_meV_per_atom": 0, "magnetic_order": "none"}, "run_times": {"this_property": ["Our DFT code, r²SCAN single point with Bader charges (80 atoms, 48 k-points): 88 s on 16 vCPUs (AMD EPYC)."]}}